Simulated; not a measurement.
{"formula": "ZnAlPSe", "space_group": "R3m", "property": "point defect", "of": {"defect": "Zn vacancy"}, "method": {"name": "r²SCAN supercell at one k-point, searched from several starting structures in PBEsol, corrected for its size, and set against HSE06's band edges", "program": "VASP 6.6.1, with our DFT code for the band edges and the permittivity, and pydefect 0.10.1 for the correction", "known_error": "This sort of defect wasn't checked systematically, but donors' levels deeper than 0.1 eV were 0.4 eV from measured ones on average, and anion vacancies' 0.6 eV, and localised holes were up to 0.8 eV too deep; formation energies were 0.5 eV off for Schottky and Frenkel pairs, nearly all in halides, and a like calculation of neutral oxygen vacancies was 0.8 eV off."}, "notes": ["Charges from +4 to −2 were calculated, in a supercell of 48 atoms whose images lie 10.4 Å apart. There, at one mean-value k-point, away from Γ, VASP relaxed 25 defect structures with PBEsol, and then, with r²SCAN, the best at each charge that the defect held. A relaxation stops, often at its first step in the second functional, once it is predicted to gain under 4 meV more in the first or 8 meV in the second, and that gain is counted. One that runs out of steps may have up to 50 meV left. The size correction (after Kumagai and Oba) uses a static permittivity of 9.4 to 9.6 by axis.", "At a charge of 0 or above, the vacancy's holes can bond the anions around it in many ways. So further starting structures brought those anions together, or moved one towards the empty site. The most promising new structures, if any, were also relaxed in r²SCAN, and count where it finds them clearly lower. A still lower one isn't ruled out.", "The remaining notes are on the crystal's structure and ground state.", "The gap in r²SCAN is typically 20 to 30% too narrow, by our tests."], "caution": "Some of these results are doubtful; see the notes after them.", "values": {"host_band_gap_eV": 2.91, "stable_charges": [0, -1, -2], "further_charges_may_be_stable": true, "transition_levels": [{"charges": "0/-1", "above_valence_band_eV": null, "below_conduction_band_eV": null}, {"charges": "-1/-2", "above_valence_band_eV": 1.5, "below_conduction_band_eV": 1.41, "kind": "hole localised at the defect"}], "formation_energy_with_fermi_level_at_valence_band_top_eV": {"0": null, "-1": 2.85, "-2": 4.35}, "formation_energy_with_fermi_level_in_mid_gap_eV": 1.4, "growth_for_these_energies": {"favours_the_defect": "most", "chemical_potentials_from_elements_at_0_K_eV": {"Zn": -0.93}, "in_equilibrium_with": ["the phases into which the crystal would decompose, in its place", "solid AlP from the Materials Project", "solid ZnSe from the Materials Project", "solid ZnP₂ from the Materials Project", "solid ZnAl₂Se₄ from the Materials Project"]}, "opposite_growth": {"chemical_potentials_from_elements_at_0_K_eV": {"Zn": 0.0}, "in_equilibrium_with": ["the phases into which the crystal would decompose, in its place", "elemental Zn"], "adds_to_formation_energy_eV": 0.93}, "unpaired_electrons": {"-1": 1, "-2": 0}, "capture_of_a_carrier": {"charge_before": -1, "captures": "electron", "zero_phonon_line_eV": 1.41, "relaxation_energy_eV": 0.47, "mean_phonon_energy_meV": 34, "huang_rhys_factor": 13.8, "classical_barrier_to_nonradiative_capture_eV": 0.48, "emission_peak_if_radiative_eV": 0.94, "emission_width_at_300_K_eV": 0.39}}, "structure": {"cell": {"a": 3.924, "c": 19.337}, "sites": [["Zn", "3a", 0, 0, 0], ["Al", "3a", 0, 0, 0.4908], ["P", "3a", 0, 0, 0.1207], ["Se", "3a", 0, 0, 0.617]], "relaxed_in": "r²SCAN", "starting_structure": "a calculated one, made by putting other elements into a structure from the Materials Project or the Crystallography Open Database and relaxing it with the learned potential PET-OMat"}, "ground_state": {"method": "r²SCAN", "program": "our DFT code", "energy_above_hull_meV_per_atom": 9, "magnetic_order": "none"}, "notes_on_the_results": {"notes": ["Aligned by the mean electrostatic potential, HSE06's valence-band top lies 0.33 eV below r²SCAN's, and its conduction-band bottom 0.10 eV above r²SCAN's, whose gap is 2.49 eV with the supercell's settings. Unless it is said below, a deep level stays put while those edges move, so its depth changes by that edge's shift.", "The level (0/−1) isn't given: a further hole may well be held like the one before it, but this method can't show how deeply. At the level (−1/−2) the hole is localised on a single P (one with 3 Al neighbours). Its energy is taken from the orbital that it empties, in the distorted cell with that orbital filled, since r²SCAN would spread it out, and moves with the valence-band top from r²SCAN to HSE06. It isn't known whether the defect can turn positive.", "At a charge of −2, its nearest P (at first 2.33 Å away) moves about 0.05 Å inwards, and its 3 nearest Se (at first 2.46 Å away) move about 0.1 Å inwards. At a charge of −1 the defect has the localised hole. 61% of its orbital is on one P, with 12% in all on two Se nearby. The P's 3 bonds to Al, of 2.32 Å, lengthen by 0.06 Å. The P moves 0.24 Å relative to those neighbours.", "At a charge of 0 it or the atoms near it can rearrange, but the best such structure that was found misses being stable by 0.34 eV where it comes nearest: one Se atom nearby moves 1.2 Å towards the site, and then has 1 P at 2.45 Å and 2 Zn at 2.53 Å.", "These energies put the crystal 9 meV per atom above its competing phases of other formulas, which is within the functional's error, so it is taken as level with them, which narrows the chemical potentials' range or fixes them.", "At a charge of −1 the defect can capture an electron from the conduction-band bottom, which frees 1.41 eV. The atoms then move, by 2.1 amu^½ Å in mass-weighted distance, and give 0.47 eV to phonons, so the emission peaks at 0.94 eV. Of that relaxation, 0.12 eV is the correction for the cell's size, mostly for the ions' polarisation beyond it. The motion and its forces are only those within the cell. By the forces that set off that motion, the phonons' mean energy is 34 meV, and so the Huang–Rhys factor is 14. That makes the band 0.30 eV wide at half its height in the cold, and 0.39 eV at 300 K. The two states' parabolas cross 0.48 eV up, which is the classical barrier to capture without light. Any error in HSE06's gap passes into these energies. Stiff modes rule the phonons' mean energy, so the Huang–Rhys factor is a lower bound. In our tests in GaN, this method's emission peaks were 0.15 to 0.9 eV too low.", "These further numbers aren't settled. A state at a charge of +2 isn't counted, since this method can't put a further, loosely held hole on the same footing as the trapped first one. If it is counted, then by r²SCAN's own states, at +4, +3, +2, +1, 0, −1 and −2, without the trapped one, (0/−1) lies 0.09 eV inside the valence band, and (+2/−1) lies 0.16 eV above the valence-band top.", "With the Fermi level at the valence-band top, Al on Zn's site and a distant vacancy of Al together cost 2.2 eV less, so there this vacancy may turn into such a pair.", "These numbers aren't settled, and are only for information. With the Fermi level at the valence-band top, the formation energy came out at 2.76 eV or less at a charge of 0. A bound isn't a run's energy, but that of the next charge with a weakly bound carrier added.", "With the Fermi level less than 0.74 eV below the conduction-band bottom its energy is below zero, so it would form until it had pushed the Fermi level back.", "Only the nearest neighbours are listed, so longer bonds may be left out. HSE06 often makes so wide a gap too narrow, by a few tenths of an eV or, in the widest, by over 2 eV, so levels may lie further from one edge or both than is given, and one just inside the true gap may be missed. The edges' error also passes into the formation energies of charged states, and of those with a shallow or localised carrier."]}, "run_times": {"this_property": ["Our DFT code, r²SCAN single point (4 atoms, 108 k-points): 4 s on 4 vCPUs (Intel Xeon 6975P-C).", "Our DFT code, HSE06 single point (4 atoms, 108 k-points): 13 s on 16 vCPUs (AMD EPYC).", "Our DFT code, r²SCAN single point with band energies (4 atoms, 256 k-points, bands at 4 k-points): 7 s on 4 vCPUs (AMD EPYC).", "Our DFT code, r²SCAN DFPT Γ-point phonons, permittivity and Born charges with their ground state (4 atoms, 196 k-points, further k-points of its own for the field's response): 34 s on 4 vCPUs (AMD EPYC).", "pydefect, finite-size charge corrections, 33 runs: 2 to 4 s each on 4 vCPUs (AMD EPYC), summing to 91 s.", "Its runs, timed or not, include those on the perfect crystal, and any on an element, but not those behind its hull of competing phases."]}}